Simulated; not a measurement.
{"formula": "SrRh3Ga2", "space_group": "P6/mmm", "property": "plasma frequency and Fermi velocity", "method": {"name": "r²SCAN", "program": "The DFT code and BoltzTraP2 26.3.1", "known_error": "In our tests on 28 metals, its plasma frequencies missed the measured ones by 13% in the median and were mostly too high, most of all in the magnets Fe and FeSn, at 1.7 and 2.6 times the measured."}, "notes": ["BoltzTraP2 interpolated the bands from 390 irreducible k-points. The sums over the Fermi surface are at 300 K, without spin–orbit coupling. The plasma frequency is Drude's, unscreened. All electrons are taken to have one mean free path λ, which isn't calculated. Correlations that make electrons heavier are left out."], "structure": {"cell": {"a": 5.689, "c": 3.779}, "sites": [["Sr", "1a", 0, 0, 0], ["Rh", "3g", 0.5, 0, 0.5], ["Ga", "2c", "1/3", "2/3", 0]], "relaxed_in": "r²SCAN", "starting_structure": "a calculated one from the Open Quantum Materials Database"}, "values": {"plasma_frequency_eV": 5.26, "rms_fermi_velocity_1e5_m_per_s": 6.47, "resistivity_times_mean_free_path_1e-16_ohm_m2": 12.9, "lowest_plasma_frequency_eV": 3.44, "highest_plasma_frequency_eV": 7.7, "resistivity_times_mean_free_path_along_best_axis_1e-16_ohm_m2": 6.69, "resistivity_times_mean_free_path_along_worst_axis_1e-16_ohm_m2": 24.0}, "ground_state": {"method": "r²SCAN", "program": "dft", "energy_above_hull_meV_per_atom": 0, "magnetic_order": "none"}, "notes_on_the_results": {"notes": ["The plasma frequency is 3.44 eV in the ab plane and 7.70 along c, with a root mean square of 5.26. On their own k-mesh, these sums have 0.45 states per eV and atom at the Fermi level.", "The resistivity times λ is 24.0 × 10⁻¹⁶ Ω m² in the ab plane and 6.69 along c, with a harmonic mean of 12.9."]}, "run_times": {"this_property": ["r²SCAN single point with band energies, 4 runs (6 atoms, 539 k-points): from 11 s (bands at 70 k-points) to 29 s (bands at 320 k-points) on 4 vCPUs (AMD EPYC), summing to 82 s.", "r²SCAN single point with band energies (6 atoms, 539 k-points, bands at 390 k-points): 9 s on 16 vCPUs (AMD EPYC).", "BoltzTraP2, band interpolation and Boltzmann transport, 3 runs (6 atoms, 4 bands): from 6 s (70 irreducible k-points) to 7 s (390 irreducible k-points) on 4 vCPUs (AMD EPYC), summing to 20 s.", "Together these used 9.2 vCPU-minutes."]}}